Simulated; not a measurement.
{"property": "formation energy and charge levels of a defect in a 2D semiconductor or insulator", "host": "monolayer SnS₂ (1T)", "formula": "SnS2", "defect": "an adatom of Pd", "symbol": "Pd_ad", "series": ["Adatoms on monolayer SnS₂, with what is put in changing", "Monolayers with Pd as an adatom, with the host changing"], "method": "Plane-wave PAW DFT in our DFT code, on a free-standing monolayer that repeats only in its plane, with no symmetry and no vibrations. r²SCAN+rVV10 made 98 rough relaxations in a cell of 36 sites at one k-point, from different sites, remade bonds, random moves and net spins, and from the lowest neutral shapes among 120 relaxations in the learned potential PET-MAD and in another. r²SCAN+rVV10 relaxed the lowest few at each charge in the main cell of 108 sites at Γ, and HSE06, which has no dispersion here, relaxed the lowest few of those, and each charge's shape at the next. r²SCAN+rVV10 also tried HSE06's lowest. rev-vdW-DF2 relaxed only r²SCAN+rVV10's lowest, or failing that HSE06's. Each of these three functionals has its own lattice, which is held. Forces were brought under 0.025 eV/Å. The charges from −2 to +2 were tried. The screened hybrid is a single point on HSE06's structure. It is r²SCAN with a share of exact exchange that follows the sheet's calculated screening, from 13% at short range to 100% at long range. Spin–orbit coupling is only in the values that name it, which are single points with any moment along the normal. Each listed charge's lowest state in the main cell was tested by our DFT code's search for lower electronic states. A charged cell is corrected to a lone defect by our own form of the dielectric-slab correction (after Komsa and others, Phys. Rev. X 4, 031044), with r²SCAN+rVV10's static polarisabilities and the far atoms' potentials. VASP 6.6.1 repeated r²SCAN+rVV10's structures as single points.", "lab_check_and_known_error": "This kind missed its lab check for levels, sites and ionisation energies, and passed it for the type of doping. The levels were measured by tunnelling in Mo and W dichalcogenides on substrates, while these sheets are free, and are themselves uncertain by 0.1 to 0.35 eV. With spin–orbit shifts added, HSE06's one-electron levels missed 21 measured depths by 0.30 eV on average (14% of the gap, against a mark of 10%), mostly by being shallower, and ordered 87% of clearly different pairs rightly. Its charge transition levels missed 12 by 0.29 eV (15%), the screened hybrid's by 0.27 (14%), and both ordered only 55% rightly. HSE06 had the measured type of doping in 24 of 26 cases, and the site, shape or spin in 10 of 14, some of them measured on thicker crystals, and two hosts' ionisation energies missed by 3% on average. Before doubtful measurements were set aside those were 25 of 29, 10 of 15 and, for three hosts, 6%. No formation energy was checked against a measurement. In r²SCAN+rVV10, and mostly in Mo and W dichalcogenides, a cell about twice as large moved formation energies and levels by 0.02 eV on average (under 1% of the mean energy or gap), though a shallow carrier's can move by 0.2. In that functional VASP repeated 49 formation energies to 0.02 eV on average (0.7% of their mean size), and 99 levels to under 0.01 eV (0.3% of the gap). In 59 cases from across this kind, a search with three times the starts found an HSE06 state that was over 0.1 eV lower (4% of a typical gap) at 10 of 195 charges, by up to 0.85 eV, though at none in a Mo or W dichalcogenide.", "definitions": "A defect counts as named while its guests stay near their sites and no other atom leaves its own by most of a bond. Other defects of the same atoms, such as swaps, weren't searched in full. Charge transition levels are thermodynamic, between the lowest shapes and spins found at each charge, and include the weakly screened energy of charging a sheet in vacuum. Of the band gaps, only the screened hybrid's and G₀W₀'s have that energy too, so a level just beyond another method's edge (a negative depth) can be inside a free sheet's gap. The screened hybrid's depths can be a few tenths of an eV too large, as its gap is mostly wider than G₀W₀'s and lacks spin–orbit coupling. A substrate or a dielectric would narrow the gap, and make donors and acceptors shallower. A carrier spreads over the cell if its mean weight on the outer half of the atoms is over 60% of that on all. A charge that is only such a carrier isn't counted, and a method that doesn't hold a charge has no value for its levels. A defect that is positive at mid-gap acts as a donor, and one that is negative as an acceptor, while a neutral one may still be a deep trap. There two charges are given where a level lies within 0.1 eV, and a neutral defect's spread carrier counts as given up. The screening length is 2π times the in-plane polarisability. One-electron levels are Kohn–Sham eigenvalues above that method's valence band, aligned by the far atoms with no charge correction. They're among the ten bands on either side of the last filled one, less those that spread over the cell. Without spin or spin–orbit coupling each holds two electrons. HSE06's solid reservoirs have r²SCAN+rVV10's cells, which are scaled to its own minimum unless they hold layers, chains or molecules. In a limit that is rich in one of the host's elements, the monolayer sets the other's, and no further compound is considered. A method in which the monolayer is unstable against its elements has no such limits. Heights count from the bent sheet, and nearest atoms are in Å from the defect's middle, with z along the normal. Moments are Hirshfeld's. A small v is a vacancy.", "notes": ["HSE06 suits metals poorly, so its formation energies that rest on metallic Pd are less sure, though the levels don't rest on that. In HSE06, r²SCAN+rVV10 and rev-vdW-DF2 that metal has a cohesion of about 3.0, 4.4 and 4.0 eV an atom.", "At the charge -1, HSE06 didn't hold a further electron at the defect.", "At the charge -2, r²SCAN+rVV10 didn't hold a further electron at the defect."], "host_values": {"lattice_constants_Å": {"HSE06": [3.66], "r²SCAN+rVV10": [3.655], "rev-vdW-DF2": [3.683]}, "bonds_in_HSE06_Å": {"Sn–S": [2.56]}, "band_gap_eV": {"HSE06": 2.52, "screened hybrid": 3.58, "r²SCAN+rVV10": 1.95, "rev-vdW-DF2": 1.48, "r²SCAN+rVV10 with spin–orbit coupling": 1.96, "G₀W₀ from r²SCAN, on HSE06's structure": 3.38}, "valence_band_from_the_vacuum_eV": {"HSE06": -7.44, "screened hybrid": -8.03, "r²SCAN+rVV10": -7.11, "rev-vdW-DF2": -6.95, "r²SCAN+rVV10 with spin–orbit coupling": -7.11}, "static_screening_length_in_r²SCAN+rVV10_Å": 46.2, "carriers_trapped_by_the_perfect_sheet": {"about": "In the same cells and methods, the sheet with no defect was searched for a pair of holes or of electrons that traps itself, from joined atoms and broken bonds, and in HSE06 for a single carrier, from a few distortions. A positive depth means that they are lower trapped than in the band, and a negative one that the state is metastable. No barrier to trapping was calculated, and none of this was checked against a measurement.", "states": [{"carriers": "two holes", "structure_in_HSE06": "Of the host's atoms, these have drawn together: S–S from 3.66 to 2.11 Å. Of the host's atoms, these have drawn apart: S–Sn from 2.56 to 3.73 Å and S–Sn from 2.56 to 3.74 Å. The sheet bends by 0.2 Å across the cell.", "transition": "(+2/0)", "above_the_valence_band_eV": {"HSE06": 0.08, "screened hybrid": 0.51, "r²SCAN+rVV10": -0.37}}]}, "formation_energy_eV_per_formula_unit": {"HSE06": -1.36, "r²SCAN+rVV10": -1.38, "rev-vdW-DF2": -1.11}}, "formation_energy_when_neutral_eV": {"caution": "Some of these results are doubtful; see the notes after them.", "from fcc Pd": {"HSE06": 0.32, "r²SCAN+rVV10": 0.8, "rev-vdW-DF2": 0.58, "r²SCAN+rVV10 in VASP": 0.79}, "notes_on_the_results": {"caution": ["At the charge 0 the adatom has sunk in and pushed the atom under it towards the other face, nearly as a split interstitial, so this isn't a plain adatom's value."]}}, "energy_released_as_the_free_neutral_atom_joins_the_sheet_eV": {"HSE06": 2.64, "r²SCAN+rVV10": 3.63, "rev-vdW-DF2": 3.45}, "charge_with_the_Fermi_level_at_mid_gap": {"HSE06": "0", "screened hybrid": "0", "r²SCAN+rVV10": "0", "rev-vdW-DF2": "0"}, "charges_stable_within_the_gap": {"HSE06": [2, 1, 0], "screened hybrid": [2, 1, 0]}, "charge_transition_levels": [{"transition": "(+2/+1)", "caution": "Some of these results are doubtful; see the notes after them.", "from_the_vacuum_eV": {"HSE06": -7.07, "screened hybrid": -7.23, "r²SCAN+rVV10": -7.2, "rev-vdW-DF2": -7.09, "r²SCAN+rVV10 with spin–orbit coupling": -7.2}, "above_the_valence_band_eV": {"HSE06": 0.38, "screened hybrid": 0.79, "r²SCAN+rVV10": -0.09, "rev-vdW-DF2": -0.15, "r²SCAN+rVV10 with spin–orbit coupling": -0.09}, "below_the_conduction_band_eV": {"HSE06": 2.15, "screened hybrid": 2.79, "r²SCAN+rVV10": 2.04, "rev-vdW-DF2": 1.63, "r²SCAN+rVV10 with spin–orbit coupling": 2.04}, "notes_on_the_results": {"caution": ["At the charges +2 and +1 the adatom has sunk in and pushed the atom under it towards the other face, nearly as a split interstitial, so this isn't a plain adatom's value."]}}, {"transition": "(+1/0)", "caution": "Some of these results are doubtful; see the notes after them.", "from_the_vacuum_eV": {"HSE06": -6.54, "screened hybrid": -6.59, "r²SCAN+rVV10": -6.51, "rev-vdW-DF2": -6.57, "r²SCAN+rVV10 with spin–orbit coupling": -6.51}, "above_the_valence_band_eV": {"HSE06": 0.91, "screened hybrid": 1.43, "r²SCAN+rVV10": 0.6, "rev-vdW-DF2": 0.37, "r²SCAN+rVV10 with spin–orbit coupling": 0.6}, "below_the_conduction_band_eV": {"HSE06": 1.62, "screened hybrid": 2.15, "r²SCAN+rVV10": 1.35, "rev-vdW-DF2": 1.11, "r²SCAN+rVV10 with spin–orbit coupling": 1.35}, "notes_on_the_results": {"caution": ["At the charges +1 and 0 the adatom has sunk in and pushed the atom under it towards the other face, nearly as a split interstitial, so this isn't a plain adatom's value."]}}], "agreement_of_the_methods": "HSE06, r²SCAN+rVV10 and rev-vdW-DF2 agree on the sign of the formation energy from the elements, and span 0.48 eV, or 60% of the largest. HSE06, screened hybrid, r²SCAN+rVV10 and rev-vdW-DF2 agree on its charge at mid-gap. From the vacuum, the 4 functionals' (+2/+1) levels span 0.16 eV, or 6% of HSE06's gap. From the vacuum, the 4 functionals' (+1/0) levels span 0.08 eV, or 3% of HSE06's gap.", "states": [{"charge": 2, "method": "HSE06", "net_spin_μB": 0, "structure": "One S lies 0.37 Å outwards and 1.11 Å sideways from a site of S, with 1 Pd at 2.41 Å and 2 Sn at 2.54 Å. From it, that site's other neighbours are 1 Sn at 3.96 Å. One Pd lies 0.31 Å beyond the sheet's outer plane of atoms, in a hollow, with 4 S at 2.31 (×2), 2.41 and 2.44 Å and 1 Sn at 2.70 Å. Of the host's atoms, these have drawn apart: S–Sn from 2.56 to 3.60 Å (×2). The sheet bends by 0.2 Å across the cell.", "Bader_charges_e": ["S -0.67", "Pd +0.32"], "one_electron_levels_in_the_gap_eV": {"HSE06": ["2.23: empty, 61% on S, 25% on Sn, 14% on Pd"], "r²SCAN+rVV10 with spin–orbit coupling": ["1.58 (×2): empty"]}, "charge_correction_eV": 2.41, "nearest_atoms": ["S 0.37 0.22 1.86", "Pd -1.71 -0.99 1.71", "S -2.62 1.13 1.68", "S -0.33 -2.83 1.68", "S -3.79 -2.18 1.25", "Sn 1.28 -1.50 0.22", "Sn -0.66 1.86 0.22", "Sn -2.50 -1.45 -0.83", "Sn 3.34 1.93 -0.11", "S 3.00 -0.29 -1.22", "S 1.25 2.75 -1.22", "S -0.49 -0.28 -1.43", "S 4.94 0.81 1.49", "S 3.17 3.87 1.49", "S -0.52 4.01 1.56", "S 3.21 -2.46 1.56"], "next_states_found": [{"higher_by_eV": {"HSE06": 0.76}, "net_spin_μB": 2, "structure": "One Pd lies 0.43 Å beyond the sheet's outer plane of atoms, in line with a site of Sn along the normal, with 3 S at 2.30 Å and 1 Sn at 2.57 Å. Of the host's atoms, these have drawn apart: S–Sn from 2.56 to 3.25 Å (×3)."}]}, {"charge": 1, "method": "HSE06", "net_spin_μB": 1, "structure": "One Pd lies 0.33 Å beyond the sheet's outer plane of atoms, in line with a site of Sn along the normal, with 3 S at 2.32 (×2) and 2.37 Å and 1 Sn at 2.52 Å. Of the host's atoms, these have drawn apart: S–Sn from 2.56 to 3.41 Å (×2).", "largest_moments_μB": ["Pd 0.50", "S 0.18", "S 0.08", "S 0.08"], "Bader_charges_e": ["Pd +0.20"], "one_electron_levels_in_the_gap_eV": {"HSE06": ["0.17: up, filled, 79% on S, 14% on Pd, 7% on Sn", "0.28: up, filled, 72% on S, 21% on Pd, 7% on Sn", "2.38: up, empty, 60% on S, 33% on Sn, 8% on Pd", "0.22: down, filled, 76% on S, 16% on Pd, 7% on Sn", "1.70: down, empty, 49% on S, 42% on Pd, 9% on Sn", "2.42: down, empty, 61% on S, 33% on Sn, 6% on Pd"], "r²SCAN+rVV10 with spin–orbit coupling": ["0.26: filled", "0.30: filled", "0.37: filled", "1.00: empty", "1.79: empty", "1.84: empty"]}, "charge_correction_eV": 0.64, "nearest_atoms": ["Pd 0.00 0.00 1.73", "S -0.35 2.29 1.61", "S 1.81 -1.44 1.61", "S -2.04 -1.17 1.43", "Sn -0.27 -0.15 -0.77", "S 1.71 0.99 -1.49", "Sn 3.47 -0.18 0.11", "Sn 1.58 3.10 0.11", "S 3.37 1.95 1.52"]}, {"charge": 0, "method": "HSE06", "net_spin_μB": 0, "structure": "One Pd lies 0.35 Å beyond the sheet's outer plane of atoms, in line with a site of Sn along the normal, with 3 S at 2.36 Å and 1 Sn at 2.45 Å. Of the host's atoms, these have drawn apart: S–Sn from 2.56 to 3.24 Å (×3).", "Bader_charges_e": ["Pd +0.03"], "one_electron_levels_in_the_gap_eV": {"HSE06": ["0.79 (×2): filled, 57% on S, 35% on Pd, 7% on Sn"], "r²SCAN+rVV10 with spin–orbit coupling": ["0.80 (×2): filled", "0.89 (×2): filled"]}, "nearest_atoms": ["Pd 0.00 0.00 1.78", "S 2.03 -1.17 1.57", "S -2.03 -1.17 1.57", "S 0.00 2.35 1.57", "Sn 0.00 0.00 -0.66"]}], "lowest_neutral_shapes_of_the_search": [{"method": "r²SCAN+rVV10, roughly, in the small cell", "above_the_lowest_eV": 0.0, "net_spin_μB": 0, "structure": "One Pd lies 0.30 Å beyond the sheet's outer plane of atoms, in line with a site of Sn along the normal, with 3 S at 2.33 Å and 1 Sn at 2.46 Å. Of the host's atoms, these have drawn apart: S–Sn from 2.57 to 3.28 Å (×2) and S–Sn from 2.57 to 3.30 Å."}, {"method": "r²SCAN+rVV10, roughly, in the small cell", "above_the_lowest_eV": 0.62, "net_spin_μB": 0, "structure": "One Pd lies 1.31 Å beyond the sheet's outer plane of atoms, in line with a site of S on the sheet's far side along the normal, with 3 S at 2.38 (×2) and 2.40 Å."}], "run_times": ["r²SCAN+rVV10 single point in our DFT code (36 atoms): 12 s on 4 vCPUs (AMD EPYC).", "r²SCAN+rVV10 rough relaxations of the search, up to eight in turn, in our DFT code, 18 runs (37 atoms): 66 to 905 s each on 4 vCPUs (AMD EPYC, Intel Xeon).", "relaxations with a learned potential, and not DFT (37 atoms): 14 s on one shared H100.", "relaxations with the learned potential PET-MAD, and not DFT (37 atoms): 138 s on 16 vCPUs (AMD EPYC).", "r²SCAN+rVV10 single point in our DFT code, 5 runs (108 to 109 atoms): 27 to 64 s each on 16 vCPUs (AMD EPYC).", "r²SCAN+rVV10 relaxation in our DFT code, 8 runs (109 atoms): 54 to 231 s each on 16 vCPUs (AMD EPYC, Intel Xeon).", "HSE06 single point in our DFT code (108 atoms): 14 s on one H100.", "HSE06 relaxation in our DFT code, 2 runs (109 atoms): 148 to 401 s each on 16 vCPUs (Intel Xeon).", "HSE06 relaxation in our DFT code, 7 runs (109 atoms): 11 to 20 s each on one H200.", "HSE06 relaxation in our DFT code (109 atoms): 24 s on one H100.", "HSE06 search for a lower electronic state in our DFT code, 3 runs (109 atoms): 26 to 30 s each on one H200.", "r²SCAN+rVV10 search for a lower electronic state in our DFT code, 3 runs (109 atoms): 97 to 220 s each on 16 vCPUs (AMD EPYC, Intel Xeon).", "screened hybrid single point in our DFT code (108 atoms): 26 s on one H200.", "screened hybrid single point with a search for a lower electronic state in our DFT code, 3 runs (109 atoms): 34 to 76 s each on one H200.", "rev-vdW-DF2 single point in our DFT code (108 atoms): 23 s on 16 vCPUs (AMD EPYC).", "rev-vdW-DF2 relaxation with a search for a lower electronic state in our DFT code, 3 runs (109 atoms): 78 to 232 s each on 16 vCPUs (Intel Xeon).", "r²SCAN+rVV10 spin–orbit single point in our DFT code (108 atoms): 13 s on one H200.", "r²SCAN+rVV10 spin–orbit single point with a search for a lower electronic state in our DFT code, 3 runs (109 atoms): 14 to 23 s each on one H200."]}